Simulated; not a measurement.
{"formula": "YTe3", "space_group": "Cmcm", "property": "relaxed structure and ground state", "method": {"name": "PBE", "program": "dft", "in_general": "The crystal is relaxed with density functional theory in a plane-wave PAW code, using PBE, a GGA functional, with spin. DFT starts from a learned potential's guess (PET-MAD or PET-OMat) where that lies near the starting structure, and from the starting structure too where the guess goes far. A few collinear magnetic orders are tried wherever a moment survives, and the relaxation keeps the starting symmetry unless such an order lowers it. All this is at 0 K, for perfectly ordered crystals, without zero-point energy, spin–orbit coupling, a Hubbard U or long-range dispersion forces."}, "structure": {"cell": {"a": 4.316, "b": 27.061, "c": 4.378}, "sites": [["Y", "4c", 0, 0.1735, 0.25], ["Te", "4c", 0, 0.2921, 0.25], ["Te", "4c", 0, 0.581, 0.25], ["Te", "4c", 0, 0.9187, 0.25]], "relaxed_in": "PBE", "starting_structure": "a calculated one from the Materials Project", "before_relaxation": {"space_group": "Cmcm", "cell": {"a": 4.337, "b": 26.363, "c": 4.338}, "sites": [["Y", "4c", 0, 0.1716, 0.25], ["Te", "4c", 0, 0.2932, 0.25], ["Te", "4c", 0, 0.5756, 0.25], ["Te", "4c", 0, 0.9244, 0.25]]}}, "values": {"volume_Å3_per_atom": 31.96, "density_g_per_cm3": 6.13, "formation_energy_eV_per_atom": -0.93, "band_gap_eV": 0.0, "magnetic_order": "none"}, "notes_on_the_results": {"notes": ["Relaxed YTe₃: space group Cmcm, 8 atoms in the primitive cell, 31.96 Å³ per atom, 6.13 g/cm³", "Neighbours: Y has 9 Te (5 at 3.21, 2 at 3.30 and 2 at 3.32 Å). Te1 has 5 Y at 3.21 Å. Te2 has 4 Te at 3.07 Å and 2 Y at 3.30 Å. Te3 has 4 Te at 3.07 Å and 2 Y at 3.32 Å.", "The strongest bonds, judged by their lengths, form layers, and the shortest contact between those is Te–Te at 4.89 Å.", "Formation energy: −0.930 eV per atom, from hcp Y (space group P6_3/mmc) and trigonal Te (space group P3_121).", "Magnetism: no moments. No lower state came from starting with parallel spins.", "Band gap (PBE): none, so it is a metal. The density of states at the Fermi level, averaged over about 0.1 eV, is 0.25 per eV per atom."]}, "run_times": {"this_calculation": ["PBE single point, 4 runs (8 atoms): from 6 s (42 k-points, spin-polarised) to 10 s (140 k-points, spin-polarised, light settings) on 4 vCPUs (AMD EPYC), summing to 30 s.", "PBE relaxation (8 atoms, 144 k-points, 9 steps): 25 s on 4 vCPUs (AMD EPYC).", "PBE relaxation (8 atoms, 480 k-points, 6 steps): 9 s on 16 vCPUs (AMD EPYC).", "PBE single point with band energies (8 atoms, 243 k-points, bands at 182 k-points): 16 s on 16 vCPUs (AMD EPYC).", "Together these used 10 vCPU-minutes."]}}